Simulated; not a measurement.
{"material": "amorphous SiO₂/largely crystalline HfO₂ with an oxide layer of 75% Ge and 25% Th", "family": "dipole layers between amorphous silica and largely crystalline hafnia", "design": {"dopant": "Ge", "codopant": "Th", "share": 25}, "added_cations_1e14_per_cm2": {"Ge": 5.44, "Th": 1.81}, "method": "Learned potentials made this structure. NEP89 quenched the two films, and PET-MAD relaxed them, and then, with every mass set to 25 u, melted the middle of the stack at 5000 K, held it at 3200 K for 4.5 ps, cooled it to 1400 K in 9 ps and then to 100 K, and relaxed it. r²SCAN at 500 eV (PAW, Γ point, dipole correction) then relaxed it for up to 12 steps, towards 0.12 eV/Å. Atoms tagged 0 stayed where the potentials put them, and those tagged 2 moved as one body. The undoped stacks' and crystalline oxides' values were calculated beforehand in the DFT code, with the same PAW files. A threshold shift is the vacuum step of a blank, which is the same stack with a layer of HfO₂, less this stack's.", "check_against_measurements": "This method missed its check: for six elements, differences between mean shifts were 0.32 V off, where 0.25 was allowed and predicting no change gives 0.44. That supports a large change's direction, and not its size. The other quantities are unchecked. No measured shift was compared for Ge. No measured shift was compared for Th.", "limits": "There is no silicon channel, gate metal or fixed charge, and the layer was put at the interface by hand. The potentials have no explicit long-range electrostatics. PET-MAD's energies favour large dipoles more than r²SCAN's do, so it probably exaggerates differences between layers. The slab's free faces can set its gap. The melt's height is fixed by an assumed volume for each oxide, which the added thickness mostly repeats.", "note": "This is one small glass. Its step scatters from glass to glass by 0.6 to 1.2 V, depending on the layer, so only the mean of many is a prediction. A state's shares are as the DFT code divides it among the atoms, and another division would give other shares.", "zero_of_the_shifts": "The blank only adds HfO₂ to HfO₂, which should shift nothing, yet its vacuum step lies 0.26 ± 0.05 V from that of the stack with no layer, for an unknown cause. So the zero of these shifts is unsure by about that much, and those from the blank were mostly more negative than the measured ones. This layer's mean shift is negative from the blank and positive from the stack with no layer, so the calculation doesn't show which way it moves a threshold.", "threshold_shift_of_all_cells_V": {"mean": -0.106, "standard_error": 0.07, "cells": 124, "mean_from_the_stack_with_no_layer": 0.166}, "r2SCAN": {"vacuum_step_hafnia_less_silica_eV": -1.827, "slab_gap_eV": 3.774, "highest_filled_state_shares": {"Si": 0.0, "O": 0.94, "Hf": 0.05, "Th": 0.0, "Ge": 0.0}, "lowest_empty_state_shares": {"Si": 0.0, "O": 0.44, "Hf": 0.51, "Th": 0.01, "Ge": 0.05}, "threshold_shift_V": -0.105, "largest_force_left_eV_per_angstrom": 0.115, "dopants": {"Ge": {"effective_coordination_number": 4.02, "oxygen_bond_angstrom": 1.758, "share_of_its_oxygens_on_Si": 0.5, "share_of_its_oxygens_on_Hf": 0.32}, "Th": {"effective_coordination_number": 7.24, "oxygen_bond_angstrom": 2.416, "share_of_its_oxygens_on_Si": 0.21, "share_of_its_oxygens_on_Hf": 0.79}}, "Si_O_Si_bridges": 40, "oxygens_on_one_Si": 16, "O_O_bonds": 0}, "structure_from_the_learned_potentials": {"cell_angstrom": [10.5, 10.5, 29.0], "elements": "Si O O O O Si Si O O O Si O Si O O Si Si O Si Si O O O O O O O Si O O Si O O O O O O O Si O Si Si O O Si O Si O O O O Si O O O O Si O O O Si O O Si O O Si O O Si Si Si O Hf Hf O O O O O O O O Hf O Hf O O O O O Hf O Hf O Hf O O O O O Hf Hf O O Hf Hf O O O O O Hf Hf O O O O Hf Hf O O O O Hf Hf O O O O Hf Hf O O Hf Hf O Hf Hf O O O Hf O O O O Th O Ge Ge O O Ge O O O Ge O O O O Th O Ge Ge O O", "tags": "000001011011011100101010101100101100001101100101011011011110000110100100221222121111112221212121122121112212111222111122122112111222222112212211111111111111111111111111", "positions_angstrom": [[2.89, 8.423, 5.698], [7.888, 6.806, 6.046], [8.286, 2.009, 7.025], [9.665, 8.575, 5.55], [4.387, 8.602, 5.123], [8.448, 4.309, 13.651], [6.776, 9.222, 8.58], [4.251, 3.484, 9.669], [9.741, 7.969, 12.945], [8.072, 8.752, 7.716], [5.883, 10.394, 13.882], [9.007, 7.071, 10.485], [1.938, 3.24, 6.765], [6.51, 10.232, 9.796], [0.719, 8.991, 15.738], [7.972, 6.335, 9.442], [1.843, 8.073, 8.239], [3.144, 2.26, 6.286], [6.612, 6.42, 14.173], [1.388, 6.0, 6.24], [6.533, 2.459, 10.451], [4.971, 0.527, 5.533], [1.227, 6.479, 11.877], [1.742, 9.541, 5.341], [7.416, 5.051, 10.331], [8.966, 5.626, 8.234], [5.201, 9.112, 13.149], [7.795, 3.533, 10.791], [0.643, 9.047, 7.698], [0.4, 2.81, 6.461], [9.839, 1.607, 10.066], [2.182, 4.626, 6.002], [2.882, 5.696, 9.826], [8.07, 3.353, 12.393], [7.006, 9.18, 5.288], [5.868, 2.868, 5.977], [1.496, 6.551, 7.771], [10.315, 5.756, 5.942], [2.439, 6.872, 10.84], [6.8, 7.52, 9.232], [8.16, 8.385, 6.121], [7.241, 0.151, 11.242], [9.46, 5.435, 12.98], [10.125, 0.452, 6.07], [8.85, 5.644, 6.611], [0.568, 1.202, 11.042], [0.329, 9.528, 6.16], [2.017, 8.102, 9.842], [4.987, 1.571, 8.037], [9.2, 3.113, 10.058], [7.698, 9.286, 11.903], [9.874, 1.693, 7.042], [8.612, 0.766, 10.679], [6.442, 0.745, 12.559], [2.157, 7.042, 5.263], [0.657, 6.617, 14.567], [0.086, 6.59, 13.013], [1.999, 3.68, 11.014], [7.451, 7.17, 15.316], [5.635, 9.435, 7.453], [4.702, 1.822, 6.444], [6.578, 3.609, 8.339], [3.113, 8.473, 7.315], [1.707, 7.781, 15.236], [4.787, 0.583, 14.862], [1.97, 3.516, 8.35], [2.753, 4.087, 9.67], [10.328, 1.296, 8.527], [8.047, 4.34, 6.147], [5.529, 2.689, 9.151], [7.188, 3.207, 6.869], [5.518, 9.542, 5.839], [3.517, 2.036, 22.05], [0.016, 0.566, 23.443], [2.264, 2.001, 18.213], [7.012, 2.035, 22.054], [5.262, 4.523, 23.819], [5.267, 6.964, 23.87], [2.252, 0.278, 19.338], [5.268, 9.772, 23.816], [4.998, 5.599, 17.156], [4.254, 1.532, 17.967], [7.153, 10.426, 17.842], [5.426, 7.146, 18.269], [3.156, 4.827, 13.541], [0.156, 10.383, 19.782], [0.013, 4.563, 21.862], [0.011, 7.287, 22.057], [0.022, 9.814, 21.858], [5.38, 8.835, 20.191], [1.769, 9.77, 23.814], [5.409, 0.394, 16.732], [3.514, 4.564, 21.864], [3.428, 9.096, 19.548], [0.014, 2.038, 22.056], [5.205, 3.487, 17.691], [8.668, 0.541, 19.803], [3.515, 7.284, 22.06], [8.762, 4.523, 23.818], [7.293, 8.0, 18.155], [7.019, 7.283, 22.051], [3.279, 4.955, 19.781], [10.315, 7.263, 19.156], [9.953, 6.776, 17.211], [1.769, 1.711, 23.866], [3.517, 0.565, 23.441], [10.388, 5.028, 16.159], [8.761, 6.967, 23.877], [9.997, 3.931, 17.764], [3.061, 3.919, 18.079], [8.642, 3.344, 20.254], [3.521, 9.809, 21.859], [7.015, 5.817, 23.446], [8.763, 3.153, 22.345], [1.172, 5.757, 19.453], [4.895, 3.717, 19.915], [4.95, 6.619, 14.348], [9.036, 5.748, 19.771], [7.014, 0.568, 23.445], [8.764, 8.403, 22.342], [6.508, 2.112, 16.834], [1.762, 4.519, 23.818], [8.769, 9.776, 23.81], [7.134, 3.987, 18.381], [3.466, 5.083, 15.569], [1.764, 8.4, 22.342], [8.909, 8.423, 20.293], [1.868, 3.344, 20.231], [9.492, 0.546, 16.284], [5.262, 1.716, 23.872], [5.264, 3.155, 22.344], [5.268, 8.401, 22.343], [1.758, 6.962, 23.872], [7.015, 9.813, 21.861], [0.01, 5.815, 23.448], [7.321, 9.489, 19.66], [1.478, 8.493, 20.158], [1.765, 3.153, 22.342], [3.512, 5.815, 23.45], [1.756, 1.193, 16.472], [8.763, 1.716, 23.872], [7.016, 4.561, 21.863], [0.013, 4.099, 19.714], [10.194, 9.198, 18.28], [0.416, 0.325, 13.847], [9.168, 3.892, 15.04], [1.642, 4.369, 15.887], [8.485, 2.013, 17.924], [3.744, 7.282, 11.697], [2.337, 3.565, 12.745], [1.01, 1.481, 12.708], [4.494, 9.166, 17.774], [0.248, 1.804, 18.939], [0.584, 0.29, 15.594], [3.633, 6.996, 19.274], [6.993, 4.858, 14.165], [0.643, 3.154, 13.214], [8.315, 7.728, 11.947], [2.6, 6.965, 16.25], [2.757, 1.817, 12.823], [2.591, 8.345, 13.99], [6.942, 9.958, 15.09], [8.544, 8.783, 16.382], [4.445, 3.472, 15.854], [7.443, 4.884, 19.896], [4.105, 7.819, 13.296], [6.182, 6.104, 19.775], [6.964, 6.901, 12.663]]}, "structure_after_r2SCAN": {"cell_angstrom": [10.5, 10.5, 29.0], "elements": "Si O O O O Si Si O O O Si O Si O O Si Si O Si Si O O O O O O O Si O O Si O O O O O O O Si O Si Si O O Si O Si O O O O Si O O O O Si O O O Si O O Si O O Si O O Si Si Si O Hf Hf O O O O O O O O Hf O Hf O O O O O Hf O Hf O Hf O O O O O Hf Hf O O Hf Hf O O O O O Hf Hf O O O O Hf Hf O O O O Hf Hf O O O O Hf Hf O O Hf Hf O Hf Hf O O O Hf O O O O Th O Ge Ge O O Ge O O O Ge O O O O Th O Ge Ge O O", "tags": "000001011011011100101010101100101100001101100101011011011110000110100100221222121111112221212121122121112212111222111122122112111222222112212211111111111111111111111111", "positions_angstrom": [[2.89, 8.423, 5.698], [7.888, 6.806, 6.046], [8.286, 2.009, 7.025], [9.665, 8.575, 5.55], [4.387, 8.602, 5.123], [8.586, 4.136, 13.542], [6.776, 9.222, 8.58], [4.26, 3.438, 9.701], [9.855, 7.824, 12.968], [8.072, 8.752, 7.716], [6.009, 10.24, 13.713], [9.103, 7.078, 10.413], [1.938, 3.24, 6.765], [6.586, 10.215, 9.811], [1.001, 8.781, 15.555], [7.999, 6.341, 9.438], [1.843, 8.073, 8.239], [3.144, 2.26, 6.286], [6.798, 6.294, 14.001], [1.388, 6.0, 6.24], [6.574, 2.455, 10.421], [4.971, 0.527, 5.533], [1.332, 6.428, 11.756], [1.742, 9.541, 5.341], [7.47, 5.052, 10.334], [8.966, 5.626, 8.234], [5.376, 9.008, 12.862], [7.854, 3.515, 10.708], [0.643, 9.047, 7.698], [0.4, 2.81, 6.461], [9.908, 1.662, 10.041], [2.182, 4.626, 6.002], [2.961, 5.684, 9.679], [8.222, 3.22, 12.271], [7.006, 9.18, 5.288], [5.868, 2.868, 5.977], [1.496, 6.551, 7.771], [10.315, 5.756, 5.942], [2.546, 6.826, 10.736], [6.824, 7.525, 9.251], [8.16, 8.385, 6.121], [7.368, 0.142, 11.212], [9.651, 5.268, 12.951], [10.125, 0.452, 6.07], [8.85, 5.644, 6.611], [0.674, 1.225, 10.939], [0.329, 9.528, 6.16], [2.077, 8.105, 9.829], [4.987, 1.571, 8.037], [9.265, 3.16, 9.953], [7.984, 9.342, 11.903], [9.874, 1.693, 7.042], [8.679, 0.842, 10.647], [6.534, 0.714, 12.49], [2.157, 7.042, 5.263], [0.924, 6.436, 14.414], [0.235, 6.461, 12.922], [2.005, 3.764, 10.994], [7.69, 6.972, 15.14], [5.635, 9.435, 7.453], [4.702, 1.822, 6.444], [6.578, 3.609, 8.339], [3.113, 8.473, 7.315], [1.994, 7.567, 15.084], [4.888, 0.32, 14.722], [1.97, 3.516, 8.35], [2.782, 4.082, 9.638], [10.328, 1.296, 8.527], [8.047, 4.34, 6.147], [5.542, 2.676, 9.154], [7.188, 3.207, 6.869], [5.518, 9.542, 5.839], [3.869, 1.714, 21.726], [0.368, 0.244, 23.12], [2.626, 1.734, 17.958], [7.364, 1.713, 21.731], [5.614, 4.201, 23.496], [5.62, 6.642, 23.547], [2.592, -0.022, 19.037], [5.62, 9.45, 23.493], [5.353, 5.338, 16.893], [4.601, 1.284, 17.726], [7.52, 10.173, 17.561], [5.804, 6.881, 17.989], [3.406, 4.75, 13.398], [0.496, 10.104, 19.473], [0.366, 4.241, 21.539], [0.363, 6.965, 21.734], [0.374, 9.492, 21.535], [5.737, 8.527, 19.873], [2.121, 9.448, 23.49], [5.724, 0.097, 16.502], [3.866, 4.242, 21.541], [3.764, 8.791, 19.245], [0.367, 1.716, 21.733], [5.56, 3.211, 17.36], [9.024, 0.255, 19.524], [3.867, 6.962, 21.737], [9.115, 4.201, 23.495], [7.658, 7.747, 17.858], [7.371, 6.961, 21.728], [3.633, 4.683, 19.46], [10.655, 6.971, 18.857], [10.252, 6.505, 16.932], [2.121, 1.389, 23.543], [3.87, 0.243, 23.118], [10.629, 4.772, 15.882], [9.113, 6.645, 23.554], [10.32, 3.655, 17.476], [3.402, 3.687, 17.743], [8.998, 3.044, 19.936], [3.873, 9.487, 21.536], [7.367, 5.495, 23.123], [9.115, 2.831, 22.022], [1.522, 5.462, 19.163], [5.246, 3.44, 19.584], [5.167, 6.53, 14.204], [9.392, 5.451, 19.483], [7.366, 0.246, 23.122], [9.116, 8.081, 22.019], [6.828, 1.826, 16.525], [2.114, 4.197, 23.495], [9.121, 9.454, 23.487], [7.492, 3.711, 18.063], [3.732, 4.855, 15.435], [2.116, 8.078, 22.019], [9.251, 8.114, 19.986], [2.236, 3.028, 19.9], [9.824, 0.341, 15.958], [5.615, 1.394, 23.549], [5.616, 2.833, 22.021], [5.62, 8.079, 22.02], [2.111, 6.64, 23.549], [7.367, 9.491, 21.538], [0.362, 5.493, 23.125], [7.689, 9.21, 19.361], [1.808, 8.19, 19.835], [2.118, 2.831, 22.019], [3.864, 5.493, 23.126], [2.112, 0.966, 16.203], [9.115, 1.394, 23.548], [7.368, 4.239, 21.54], [0.37, 3.801, 19.404], [10.49, 8.929, 17.987], [0.848, 0.073, 13.592], [9.264, 3.625, 14.912], [1.891, 4.146, 15.648], [8.816, 1.755, 17.61], [3.901, 7.147, 11.54], [2.549, 3.491, 12.648], [1.295, 1.373, 12.55], [4.831, 8.889, 17.495], [0.586, 1.52, 18.622], [0.942, 0.065, 15.339], [3.997, 6.707, 18.979], [7.132, 4.728, 13.974], [0.924, 2.969, 13.25], [8.472, 7.74, 11.886], [2.881, 6.758, 16.104], [3.034, 1.764, 12.508], [2.846, 8.194, 13.859], [7.098, 9.756, 14.875], [8.872, 8.567, 16.094], [4.752, 3.242, 15.547], [7.797, 4.589, 19.583], [4.329, 7.685, 13.114], [6.562, 5.826, 19.468], [7.122, 6.862, 12.521]]}, "run_times": ["melt and quench of 2 cells with the learned potential PET-MAD, 64 runs (168 atoms): 2,076 to 5,942 s each on 4 vCPUs (AMD EPYC, Intel Xeon).", "r²SCAN relaxation, 127 runs (168 atoms): 163 to 1,431 s each on 16 vCPUs (AMD EPYC, Intel Xeon).", "HSE06 single point, 4 runs (168 atoms): 518 to 877 s each on 16 vCPUs (AMD EPYC, Intel Xeon)."]}